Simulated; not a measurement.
{"formula": "Fe5Rh4Ir", "space_group": "P4/mmm", "property": "relaxed structure and formation energy", "method": {"name": "r²SCAN", "program": "dft", "known_error": "On magnetic metals in our tests, it missed measured formation enthalpies by 0.08 eV per atom and volumes by 2% on average. Its competing phases and elements may have used any of our builds. Put on one zero, their energies agreed within 0.13 meV per atom in nine of ten, but about one magnetic run in fifty ended in another state."}, "notes": ["A learned potential took the relaxation's first steps, and DFT finished it. No distortion of lower symmetry was looked for, except any that an order of spins or orbitals brings, so the crystal may be unstable against one.", "The values with spin–orbit coupling rest on a further run, with no atom moved and the spins started along c. All the others leave it out.", "The hull is built from a list of measured and predicted phases of these elements, in the same method. Most of those were relaxed by a learned potential and then loosely by DFT, which in a few left the potential's cell as it was.", "In our tests the cohesive energies of 22 transition metals missed by 0.4 eV per atom on average, and a compound carries its elements' errors in proportion.", "The states at the Fermi level are averaged over about 0.1 eV.", "A label such as Fe1 counts that element's sites, in the structure's order.", "The formation energy is relative to ferromagnetic bcc Fe, fcc Rh and fcc Ir.", "Our list of phases has no other structure of this formula, so none was compared.", "r²SCAN puts the magnetic metals Cr, Fe and Co too low in energy beside many of their compounds, so one that has been made can seem unstable, most of all where that element is among its competing phases. In our tests, the formation energies of CoSb, Co₂P, Zr₂Co, HfCo₂, FeGe, FeSi and Cr₃Si lay about 0.1 to 0.2 eV per atom above measured ones, but those of Pt's alloys with Cr or Fe (CrPt₃, FePt, FePt₃ and Fe₃Pt) lay about as far below.", "The magnetic orders were compared without spin–orbit coupling, which is strong on Rh and Ir, and can change which is lowest.", "r²SCAN can give a metal moments that are too large, or that the real one lacks, and can choose the wrong order."], "structure": {"cell": {"a": 2.994, "c": 14.99}, "sites": [["Fe", "1a", 0, 0, 0], ["Fe", "2g", 0, 0, 0.1995], ["Fe", "2g", 0, 0, 0.3992], ["Rh", "2h", 0.5, 0.5, 0.0998], ["Rh", "2h", 0.5, 0.5, 0.2988], ["Ir", "1d", 0.5, 0.5, 0.5]], "relaxed_in": "r²SCAN", "before_relaxation": {"source": "a calculated one from the Alexandria database", "space_group": "P4/mmm", "cell": {"a": 3.068, "c": 14.365}, "sites": [["Fe", "1a", 0, 0, 0], ["Fe", "2g", 0, 0, 0.1987], ["Fe", "2g", 0, 0, 0.3967], ["Rh", "2h", 0.5, 0.5, 0.0996], ["Rh", "2h", 0.5, 0.5, 0.2986], ["Ir", "1d", 0.5, 0.5, 0.5]]}}, "values": {"formation_energy_eV_per_atom": -0.217, "energy_above_hull_meV_per_atom": 12, "cohesive_energy_eV_per_atom": 5.44, "band_gap_eV": 0.0, "states_at_fermi_level_per_eV_per_atom": 0.84, "unenhanced_sommerfeld_coefficient_mJ_per_K2_per_mol_of_atoms": 1.99, "density_g_per_cm3": 10.91, "volume_Å3_per_atom": 13.44, "magnetic_order": "ferromagnetic", "kind_of_order_is_decided_in_this_method": true, "net_moment_μB_per_formula_unit": 22.13, "formation_energy_with_spin_orbit_eV_per_atom": -0.213, "band_gap_with_spin_orbit_eV": 0.0, "states_at_fermi_level_with_spin_orbit_per_eV_per_atom": 0.8, "dimensions_of_bonding": 3, "is_polar": false, "nearest_neighbours_Å": {"Fe–Rh": 2.59, "Fe–Ir": 2.6}, "neighbours": {"Fe1": "8 Rh at 2.59 Å and 6 Fe at 2.99 Å", "Fe2": "8 Rh at 2.59 Å and 6 Fe at 2.99 Å", "Fe3": "4 Rh at 2.60 Å, 4 Ir at 2.60 Å and 6 Fe (5 at 2.99 and 1 at 3.02 Å)", "Rh1": "8 Fe at 2.59 Å and 6 Rh (1 at 2.98 and 5 at 2.99 Å)", "Rh2": "8 Fe (4 at 2.59 and 4 at 2.60 Å), 5 Rh (1 at 2.98 and 4 at 2.99 Å) and 1 Ir at 3.02 Å", "Ir": "8 Fe at 2.60 Å, 4 Ir at 2.99 Å and 2 Rh at 3.02 Å"}, "lowest_mixture_of_other_formulas": [{"formula": "FeRh", "space_group": "Pm-3m", "share_of_atoms": 0.8, "formation_energy_eV_per_atom": -0.235, "structure_is_from": "the Materials Project"}, {"formula": "FeIr", "space_group": "Pm-3m", "share_of_atoms": 0.2, "formation_energy_eV_per_atom": -0.2, "structure_is_by_analogy": true}], "energy_above_that_mixture_meV_per_atom": 12}, "run_times": {"relaxation_and_ground_state": ["The learned potential PET-OMat, first guess at the structure, which DFT may not use (10 atoms): 9 s on 4 vCPUs (AMD EPYC).", "r²SCAN single point, 13 runs (10 atoms): from 14 s (324 k-points, light settings) to 73 s (676 k-points, spin-polarised) on 4 vCPUs (Intel Xeon), summing to 7.8 min.", "r²SCAN single point, 23 runs (spin-polarised): from 8 s (20 atoms, 162 k-points, light settings) to 53 s (40 atoms, 128 k-points, light settings) on 16 vCPUs, summing to 6.4 min.", "r²SCAN relaxation, 5 runs (spin-polarised): from 17 s (20 atoms, 140 k-points, 2 steps) to 62 s (20 atoms, 243 k-points, 5 steps) on 16 vCPUs, summing to 3.6 min.", "r²SCAN single point with band energies (10 atoms, 648 k-points, bands at 169 k-points, spin-polarised): 26 s on 16 vCPUs (Intel Xeon).", "r²SCAN single point with density of states (10 atoms, 162 k-points, 1,296-point k-mesh for the density of states, spin-polarised): 14 s on 16 vCPUs (AMD EPYC).", "r²SCAN+SOC single point with density of states (10 atoms, 162 k-points, 1,296-point k-mesh for the density of states): 73 s on 16 vCPUs (Intel Xeon).", "Together these used 3.7 vCPU-hours."]}}